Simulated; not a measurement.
{"formula": "Na2C2O4", "space_group": "P2_1/c", "property": "refractive index and optical absorption", "method": {"name": "r²SCAN by independent particles, moved to HSE06's gap, without excitons, local fields, phonons or spin–orbit coupling", "program": "dft", "known_error": "In our tests on 54 crystals with direct gaps over 1.2 eV, it missed the refractive index measured below the gap by 3% on average, while Abbe numbers were about a quarter too high, and absorption near the edge was often only half the measured."}, "notes": ["Local fields, which are strong in a molecule or a molecular ion, would lower the index most along its bonds, and can halve the birefringence, though they hardly changed a carbonate's.", "Coordinates of k are in the reciprocal axes of the conventional cell.", "The remaining notes are on the crystal's structure and ground state.", "The gap in r²SCAN is typically 20 to 30% too narrow, by our tests."], "caution": "The crystal's structure or ground state is in some doubt; see the notes after the results.", "values": {"refractive_index_at_long_wavelengths": 1.55, "electronic_permittivity": 2.4, "refractive_index_at_589_nm": 1.57, "refractive_index_at_589_nm_by_polarisation": {"at 19° from a": 1.44, "at 21° from c": 1.56, "along b": 1.7}, "birefringence_at_long_wavelengths": 0.246, "birefringence_at_589_nm": 0.262, "abbe_number": 50, "onset_of_direct_absorption_at_1_per_μm_eV": 5.36, "onset_above_band_gap_eV": 0.18, "onset_of_direct_absorption_at_10_per_μm_eV": 6.48, "direct_absorption_at_589_nm_per_μm": 0, "efficiency_of_an_ideal_solar_cell_0.5_μm_thick_by_direct_absorption_percent": 0.0}, "measured": ["Measured: refractive index 1.592 (at 589 nm, greatest principal value).", "Measured: refractive index 1.415 (at 589 nm, least principal value).", "Measured: refractive index 1.524 (at 589 nm, middle principal value)."], "structure": {"cell": {"a": 3.435, "b": 5.245, "c": 10.347, "beta": 92.44}, "sites": [["Na", "4e", 0.2005, 0.0565, 0.1439], ["C", "4e", 0.3851, 0.0429, 0.4361], ["O", "4e", 0.2752, 0.2292, 0.9301], ["O", "4e", 0.3276, 0.6224, 0.8496]], "relaxed_in": "r²SCAN", "starting_structure": "a measured one from the Crystallography Open Database"}, "ground_state": {"method": "r²SCAN", "program": "dft", "energy_above_hull_meV_per_atom": 22, "magnetic_order": "none"}, "notes_on_the_results": {"notes": ["Every transition is moved up by 1.32 eV, which makes the least direct gap 5.19 eV, as in HSE06. That is also its band gap, to within 0.02 eV.", "The transition across r²SCAN's least direct gap, at the zone-boundary point k = (0.5, 0, 0), is forbidden or nearly so: its Kane energy 2|p|²/m is under 0.01 eV. The first transition at that point whose mean Kane energy is 1 eV or more lies 1.98 eV higher.", "The polarisations' onsets lie close together: their spread, from where one reaches 1 per μm to where all do, is 0.04 eV.", "Up to 12 eV, the mean ε₂, smoothed, has 5 peaks, of which the lowest in energy and the most prominent are 0.25 at 5.5 eV, 2.9 at 7.4 eV, 4.0 at 9.6 eV and 2.9 at 10.4 eV.", "The onsets share the error of HSE06's gap. In our tests on crystals other than halides to which it gave 4 to 6 eV, HSE06 missed 14 measured band gaps by 0.4 eV on average, nearly always too narrow, and 28 edges of absorption by as much, either way.", "The remaining notes are on the crystal's structure and ground state.", "Learned potentials relaxed some other structures of this formula and put them higher, and DFT didn't calculate them, so one may still be lower."]}, "run_times": {"this_property": ["HSE06 single point with band energies (16 atoms, 30 k-points, bands at 9 k-points): 22 s on 16 vCPUs (AMD EPYC).", "r²SCAN single point with independent-particle optics, 2 runs (16 atoms, 84 k-points): 13 s (1 k-point for the optics, 27 empty bands) and 2.1 min (44 empty bands) on 4 vCPUs (AMD EPYC).", "Together these used 15 vCPU-minutes."]}}